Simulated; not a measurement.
{"formula": "Sn2TeS3", "space_group": "C2/m", "property": "point defect", "of": {"defect": "Te on Sn's site", "site": ["Sn", "4g", 0, 0.2456, 0]}, "method": {"name": "DD-RSH-CAM supercell at one k-point, with the atoms held where r²SCAN+rVV10 left them after a search in PBEsol, and corrected for its size", "program": "VASP 6.6.1, with our DFT code for the band gap and the permittivities, and pydefect 0.10.1 for the correction"}, "notes": ["Charges from +2 to 0 were calculated, in a supercell of 48 atoms whose images lie 11.8 Å apart. There, at one mean-value k-point, away from Γ, VASP relaxed eleven defect structures with PBEsol, and then, with r²SCAN+rVV10, the best at each charge that the defect held. A relaxation stops, often at its first step in the second functional, once it is predicted to gain under 4 meV more in the first or 8 meV in the second, and that gain is counted. One that runs out of steps may have up to 50 meV left. The size correction (after Kumagai and Oba) uses a static permittivity of 8 to 20 by axis. Of two sites it is on the one that is lowest at a charge of +2, by 0.20 eV in PBEsol. Its other charges were started only there, and on another site its levels may differ.", "Only the nearest neighbours are listed, so longer bonds may be left out.", "The remaining notes are on the crystal's structure and ground state.", "Without spin–orbit coupling, a narrow gap in r²SCAN+rVV10 of a compound of Sb, Te, Hg or Tl can be too wide as well as too narrow."], "caution": "Some of these results are doubtful; see the notes after them.", "values": {"host_band_gap_eV": 1.23, "stable_charges": [0], "further_charges_may_be_stable": true, "transition_levels": []}, "structure": {"cell": {"a": 12.514, "b": 7.539, "c": 9.026, "beta": 133.59}, "sites": [["Sn", "4g", 0, 0.2456, 0], ["Sn", "4i", 0.2509, 0, 0.4963], ["Te", "4i", 0.4339, 0, 0.1658], ["S", "4i", 0.0287, 0, 0.8306], ["S", "8j", 0.2196, 0.2469, 0.6673]], "relaxed_in": "r²SCAN+rVV10", "starting_structure": "a calculated one from the Open Quantum Materials Database"}, "ground_state": {"method": "r²SCAN+rVV10", "program": "our DFT code", "energy_above_hull_meV_per_atom": 40, "magnetic_order": "none"}, "notes_on_the_results": {"notes": ["VASP then ran DD-RSH-CAM on one of the defect's structures and on the perfect cell, with the atoms held. Those are the states that were stable in r²SCAN or might become so, and the hybrid hasn't tested any other charge. The valence-band top is the perfect cell's highest level, moved by r²SCAN's step from its k-point to the true top, and the gap of 1.2 eV is DD-RSH-CAM's by our DFT code. These values leave out spin–orbit coupling, which hardly changes the ground state's gap. DD-RSH-CAM's share of exact exchange falls from 100% at short range to 11% at long range, which is the inverse of the crystal's electronic permittivity, and is half way between at 0.4 Å.", "The defect is neutral at every Fermi level, with no level found in the gap. No positive state was found to be stable in the gap. No negative state was found to be stable in the gap.", "Counting from the valence-band top, the study from r²SCAN+rVV10's energies, in HSE06's gap of 1.1 eV, has no level in the gap.", "At a charge of 0, it has 4 S at 2.66 to 2.71 Å and 2 Te at 2.94 Å, where Sn had 4 S at 2.58 to 2.61 Å and 2 Te at 2.88 Å.", "No run was made at a negative charge, since the search stops where PBEsol shows no level of the defect's own for more electrons, so such a state isn't ruled out.", "The remaining notes are on the crystal's structure and ground state.", "The crystal's relaxation moved far from the starting structure.", "The crystal's relaxation began in space group P-1 with 12 atoms in the primitive cell, and ended within 0.03 Å of the higher symmetry of space group C2/m."], "on_the_method": {"known_error": "This sort of defect wasn't checked systematically, but donors' levels deeper than 0.1 eV were 0.4 eV from measured ones on average, and anion vacancies' 0.2 eV."}}, "run_times": {"this_property": ["Our DFT code, r²SCAN DFPT permittivity and Born charges with their ground state (12 atoms, 80 k-points, further k-points of its own for the field's response): 50 s on 16 vCPUs (AMD EPYC).", "Our DFT code, RPA@r²SCAN dielectric matrix at one q-point with its ground state (12 atoms, 2 k-points, 1,286 empty bands, 150 eV screening cutoff): 14 s on 16 vCPUs (AMD EPYC).", "Our DFT code, DD-RSH-CAM single point (12 atoms, 4×4×4 k-mesh): 1.9 min on 32 vCPUs (Intel Xeon).", "Our DFT code, DD-RSH-CAM's screened stand-in single point with band energies (12 atoms, 4×4×4 k-mesh, bands at 4 k-points): 5.3 min on 32 vCPUs (Intel Xeon).", "Our DFT code, r²SCAN single point (12 atoms, 36 k-points): 10 s on 4 vCPUs (AMD EPYC).", "Our DFT code, r²SCAN single point (12 atoms, 5×5×5 k-mesh): 8 s on 16 vCPUs (AMD EPYC).", "Our DFT code, r²SCAN single point with band energies, 2 runs (12 atoms, 80 k-points): 12 s (bands at 53 k-points) and 18 s (bands at 247 k-points) on 16 vCPUs (AMD EPYC).", "Our DFT code, r²SCAN single point with band energies (12 atoms, 4×4×4 k-mesh, bands at 4 k-points): 14 s on 4 vCPUs (AMD EPYC).", "Our DFT code, HSE06 single point with band energies (12 atoms, 4×4×4 k-mesh, bands at 4 k-points): 2.6 min on 32 vCPUs (Intel Xeon).", "Our DFT code, r²SCAN DFPT Γ-point phonons, permittivity and Born charges with their ground state (12 atoms, 80 k-points, further k-points of its own for the field's response): 73 s on 16 vCPUs (AMD EPYC).", "pydefect, finite-size charge corrections, 6 runs: 2 to 3 s each on 4 vCPUs (Intel Xeon), summing to 15 s.", "Its runs, timed or not, include those on the perfect crystal, and the semilocal search for the defect's structures."]}}